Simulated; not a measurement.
{"defect": "interstitial O", "place": "4.4 Å into the amorphous La₂O₃ from interface 1, amorphous La₂O₃ under amorphous SiO₂", "stack": "amorphous La₂O₃ on amorphous SiO₂", "series": ["interstitial O in a stack of amorphous La₂O₃ on amorphous SiO₂, by its depth at interface 1, amorphous La₂O₃ under amorphous SiO₂"], "model": "The clean cell has 195 atoms and is 11.0 × 11.0 Å in the plane. It repeats 13 Å of amorphous La₂O₃ and 13 Å of amorphous SiO₂, with no vacuum. The periodic stack has 13 Å of amorphous La₂O₃ and 13 Å of amorphous SiO₂, with two abrupt interfaces and no hydrogen. Both glasses were melted and quenched together, with walls to keep their cations from mixing, on the learned potential NEP89, and then annealed on the learned potential PET-MAD, while a restraint kept the layers from polarising along the normal. This one was chosen from 8 that r²SCAN relaxed, by their energies, gaps, built-in fields and odd coordinations. r²SCAN aged it by keeping whichever of 280 local disturbances lowered it, and relaxed its atoms and its period at a fixed area. It is one model of many possible local structures.", "method": "Plane-wave PAW DFT in our DFT code, with waves that fade out about a cutoff of 510 eV and end at 561, the one k-point (¼, ¼, ¼) and 0.01 eV of Gaussian smearing. The meta-GGA r²SCAN and the screened hybrid HSE06 each relaxed all the atoms, at a fixed lattice. The learned potential PET-MAD, which knows no charge, relaxed 114 starts near this site and proposed 32 forms. Rough neutral single points, and then the relaxed states' orbitals, suggested which charges could be stable with the Fermi level between about -1.6 and 5.4 eV on HSE06's scale below. No charge past ±4 was tried, nor past ±2 in a cell that differs from the clean one only by an O atom or an added H. r²SCAN relaxed the likeliest forms, and some that were built by rule, with the charge +2, +1, 0, −1 or −2. In each charge that it held, it also relaxed any new form among the lowest two that another learned potential found from those forms and 32 or more distortions. That search had two rounds, whose starts and forms are counted together, repeats included. The second had more and other distortions, and handed up to twice as many forms to r²SCAN. HSE06 relaxed the lowest of them and further starts, with the charge +2, +1, 0, −1 or −2. Each charge's lowest state was then solved again, in every functional, with a free spin and a search for lower electronic states. A charge counts only if it stays at the defect. Its periodic images are removed by this study's own solution of Komsa and Pasquarello's model, with a Gaussian charge and a fitted dipole between layers of calculated permittivity, lined up at the far atoms. As a check, HSE06 relaxed each state again in a cell of twice the area, without that search. A layer's band edges are calculated apart, in the same functional on a k-mesh, and lined up by the potential at its inner atoms. They are the bulk material's, and lack a thin layer's confinement, though a monolayer's are those of the lone sheet. A crystal's have r²SCAN's shift from spin–orbit coupling, which nothing else has, and a glass's lie in the tails of its bands. No energy has vibrations or temperature.", "known_errors": "Against 10 measured levels of dangling bonds at Si and SiC under SiO₂, HSE06 was 0.58 eV off on average (28% of the gap). That failed our check, as it did no better between like cases than predicting no change. On Si its +1/0 levels were on average 0.31 eV too low (28%), and its 0/−1 levels 0.13 eV too high (12%). On SiC those of a C adatom over a second-layer C, which may not be the measured centre, were 2.01 eV too high (62%). Against 46 measured levels of main-group defects in bulk crystals, placed in the middle of such stacks' channels, HSE06 gave a value for 43, and was 0.13 eV off on average (7% of the gap). That missed our marks, but beat predicting no change between like cases. Against 24 measured levels of transition metals placed likewise, HSE06 was 0.18 eV off on average (13% of the gap). That passed our check. Against 9 measured levels in insulators, which are less surely assigned, HSE06 gave a value for 7, and was 0.54 eV off on average (8% of the insulator's calculated gap), mostly too low. That missed our marks, but beat predicting no change between like cases. Against 36 measured valence offsets at insulators, HSE06 was 0.73 eV off on average (36% of their size), mostly too low. That missed our marks, but beat predicting no change between like cases. HSE06's isotropic hyperfine couplings were a median of 22% from 9 measured ones. That missed our marks, but beat predicting no change between like cases. A 4×4 k-mesh moved r²SCAN's formation energies of seven defects by up to 0.03 eV (about 1%) in a stack on Si that is 12 Å wide, and a Si vacancy's by 0.18 eV (about 5%) in one of 11 Å. The search for forms had one round unless the method says two, and it can miss a lower one, above all in a glass. After one round, a harder search put some charge over 0.1 eV lower in r²SCAN in 18 of 70 random defects, by 0.55 eV on average (19% of those formation energies) and up to 1.3. After two, a third round did so in 8 of 50 others, by 0.47 eV on average (23% of those formation energies) and up to 1.0. A state with fewer than two unpaired electrons had our DFT code's light search for lower electronic states, and its standard one lowered none of 180 such states. In 139 defects, VASP's r²SCAN levels on the same structures differed by 0.02 eV on average (0.8% of the first layer's HSE06 gap).", "notes": ["In HSE06 these atoms have left their sites in the clean stack, by up to 2.6 Å: in charge +1, O64; in charge −1 and −2, O85. The energies and levels of such a charge include that rearrangement.", "In charge +2 the atoms ended in different forms in HSE06 and r²SCAN, so part of their difference is one of structure.", "In HSE06's charge −1 and −2 the stack has rebonded well beyond the defect, and an atom over 5 Å away has moved by over 1 Å. Its energy and levels include that rearrangement.", "In HSE06's charge 0, −1 and −2 the added atom has displaced one of the stack's own, which leaves O166 or O85 as the interstitial. ", "In HSE06's charge +2 and +1 the added atom has pushed one of the stack's own over 2 Å away. The place given is the added atom's, and the trap may lie several Å from it.", "In a cell of twice the area, charge +1 relaxed to other bonds, which is part of its change there.", "In charge +2 it lies 0.5 Å into the amorphous La₂O₃ from interface 1, amorphous La₂O₃ under amorphous SiO₂.", "In charge +1 it lies 0.4 Å into the amorphous La₂O₃ from interface 1, amorphous La₂O₃ under amorphous SiO₂.", "In charge −2 it lies 5.8 Å into the amorphous La₂O₃ from interface 1, amorphous La₂O₃ under amorphous SiO₂.", "In the cell of twice the area, the stack rearranged far from the defect in charge +2 and 0, so that gives no check."], "conventions": "Edges, levels and orbitals count from each functional's own valence edge of amorphous La₂O₃, where that layer comes nearest to the defect. A formation energy has the Fermi level there, and exchanges atoms with O₂ molecules. Atoms keep their numbers in the clean stack. The near atoms' places count from the defect's centre, with z across the layers. Each is at its periodic image nearest that, so a bond may cross the cell's edge. An IAO charge is an atom's charge in our DFT code's intrinsic atomic orbitals. A distortion includes any shift of whole layers against each other, which so small a cell can exaggerate.", "band_edges_eV": {"HSE06": {"amorphous La₂O₃": {"valence": 0.0, "conduction": 4.72}, "amorphous SiO₂": {"valence": -2.07, "conduction": 5.4}}, "r²SCAN": {"amorphous La₂O₃": {"valence": 0.0, "conduction": 3.73}, "amorphous SiO₂": {"valence": -1.87, "conduction": 4.5}}}, "lowest held charges as the Fermi level rises through the gap of amorphous La₂O₃": {"HSE06": ["+2 (with carriers in a trap beside the site)", "0", "−2"], "r²SCAN": ["+2 (with carriers in a trap beside the site)", "0", "−2"]}, "to_add_to_HSE06's_formation_energies_eV": {"with O from amorphous La₂O₃ that is in equilibrium with the element La": 5.65}, "agreement_of_the_functionals": {"formation_energies_of_one_sign": "5 of 5"}, "run_times": ["r²SCAN relaxation in our DFT code, 20 runs (195 to 196 atoms): 94 to 877 s each on 16 vCPUs (AMD EPYC, AMD EPYC 9755, Intel Xeon, Intel Xeon 6975P-C, Intel Xeon Platinum 8488C).", "search of the defect's forms with the learned potential PET-MAD, 2 runs (196 atoms): 319 to 634 s each on 16 vCPUs (AMD EPYC, Intel Xeon).", "r²SCAN single point with a search for lower states in our DFT code (195 atoms): 114 s on 16 vCPUs (AMD EPYC).", "r²SCAN rough single points on the proposed forms in our DFT code, 8 runs (196 atoms): 91 to 255 s each on 16 vCPUs (AMD EPYC, AMD EPYC 9755, Intel Xeon, Intel Xeon 6975P-C).", "relaxations with a learned potential, and not DFT, 10 runs (196 atoms): 4 to 17 s each on one shared H100.", "r²SCAN relaxation in our DFT code, 33 runs (195 to 196 atoms): 12 to 38 s each on one H100.", "r²SCAN single point with a search for lower states in our DFT code, 8 runs (196 atoms): 11 to 14 s each on one H100.", "HSE06 relaxation in our DFT code (195 atoms): 438 s on 16 vCPUs (AMD EPYC).", "HSE06 single point with a search for lower states in our DFT code (195 atoms): 28 s on one H200.", "HSE06 relaxation in our DFT code, 14 runs (196 to 391 atoms): 21 to 126 s each on one H100.", "HSE06 single point with a search for lower states in our DFT code, 8 runs (196 atoms): 30 to 54 s each on one H100.", "HISS single point with a search for lower states in our DFT code, 5 runs (196 atoms): 43 to 50 s each on one H100.", "HISS single point with a search for lower states in our DFT code (195 atoms): 43 s on one H200.", "TASK single point with a search for lower states in our DFT code, 5 runs (196 atoms): 12 to 13 s each on one H100.", "TASK single point with a search for lower states in our DFT code (195 atoms): 116 s on 16 vCPUs (AMD EPYC)."]}